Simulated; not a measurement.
{"formula": "C13H15NOS2", "space_group": "P2_1", "property": "electric field gradients and quadrupole couplings", "method": {"name": "r²SCAN+rVV10", "program": "dft", "known_error": "In our tests on 74 crystals, 83 quadrupole couplings of various elements lay typically 10% from the measured ones, and within 25% four times in five, though small ones can be far off."}, "notes": ["The gradients are for atoms at rest. Vzz is the tensor's principal value of largest size. A coupling is the size of eQVzz/h, for the isotope's tabulated quadrupole moment Q (Stone, IAEA, INDC(NDS)-0833, 2021). A site's number counts its element's sites in the structure's order.", "Our tests had no ²H, and no ¹⁴N in a molecule. Where water or a CH₃, NH₃ or NH₄ group turns, a measured coupling is an average, and can be far smaller.", "The remaining notes are on the crystal's structure and ground state.", "In a crystal of molecules, the gap in r²SCAN+rVV10 was typically 35 to 45% narrower than by G₀W₀ in our tests."], "caution": "Some of these results are doubtful; see the notes after them.", "values": {"sites": {"C1": {"Vzz_1e21_V_per_m2": 1.16, "asymmetry": 0.14}, "C2": {"Vzz_1e21_V_per_m2": -3.68, "asymmetry": 0.97}, "C3": {"Vzz_1e21_V_per_m2": 0.93, "asymmetry": 0.18}, "C4": {"Vzz_1e21_V_per_m2": 2.91, "asymmetry": 0.19}, "C5": {"Vzz_1e21_V_per_m2": 3.39, "asymmetry": 0.04}, "C6": {"Vzz_1e21_V_per_m2": -1.02, "asymmetry": 0.77}, "C7": {"Vzz_1e21_V_per_m2": 2.45, "asymmetry": 0.88}, "C8": {"Vzz_1e21_V_per_m2": 2.75, "asymmetry": 0.4}, "C9": {"Vzz_1e21_V_per_m2": 3.43, "asymmetry": 0.45}, "C10": {"Vzz_1e21_V_per_m2": 2.99, "asymmetry": 0.14}, "C11": {"Vzz_1e21_V_per_m2": 2.6, "asymmetry": 0.22}, "C12": {"Vzz_1e21_V_per_m2": 2.92, "asymmetry": 0.19}, "C13": {"Vzz_1e21_V_per_m2": 2.76, "asymmetry": 0.4}, "H1": {"Vzz_1e21_V_per_m2": 2.76, "asymmetry": 0.04, "isotope": "2H", "quadrupole_coupling_size_MHz": 0.191, "highest_NQR_line_MHz": 0.145}, "H2": {"Vzz_1e21_V_per_m2": 2.73, "asymmetry": 0.04, "isotope": "2H", "quadrupole_coupling_size_MHz": 0.189, "highest_NQR_line_MHz": 0.144}, "H3": {"Vzz_1e21_V_per_m2": 2.84, "asymmetry": 0.06, "isotope": "2H", "quadrupole_coupling_size_MHz": 0.196, "highest_NQR_line_MHz": 0.15}, "H4": {"Vzz_1e21_V_per_m2": 2.67, "asymmetry": 0.04, "isotope": "2H", "quadrupole_coupling_size_MHz": 0.185, "highest_NQR_line_MHz": 0.141}, "H5": {"Vzz_1e21_V_per_m2": 2.79, "asymmetry": 0.03, "isotope": "2H", "quadrupole_coupling_size_MHz": 0.193, "highest_NQR_line_MHz": 0.146}, "H6": {"Vzz_1e21_V_per_m2": 2.82, "asymmetry": 0.05, "isotope": "2H", "quadrupole_coupling_size_MHz": 0.195, "highest_NQR_line_MHz": 0.149}, "H7": {"Vzz_1e21_V_per_m2": 2.82, "asymmetry": 0.04, "isotope": "2H", "quadrupole_coupling_size_MHz": 0.195, "highest_NQR_line_MHz": 0.148}, "H8": {"Vzz_1e21_V_per_m2": 2.84, "asymmetry": 0.04, "isotope": "2H", "quadrupole_coupling_size_MHz": 0.196, "highest_NQR_line_MHz": 0.149}, "H9": {"Vzz_1e21_V_per_m2": 2.68, "asymmetry": 0.01, "isotope": "2H", "quadrupole_coupling_size_MHz": 0.186, "highest_NQR_line_MHz": 0.14}, "H10": {"Vzz_1e21_V_per_m2": 2.66, "asymmetry": 0.05, "isotope": "2H", "quadrupole_coupling_size_MHz": 0.184, "highest_NQR_line_MHz": 0.14}, "H11": {"Vzz_1e21_V_per_m2": 2.9, "asymmetry": 0.05, "isotope": "2H", "quadrupole_coupling_size_MHz": 0.201, "highest_NQR_line_MHz": 0.153}, "H12": {"Vzz_1e21_V_per_m2": 2.85, "asymmetry": 0.05, "isotope": "2H", "quadrupole_coupling_size_MHz": 0.197, "highest_NQR_line_MHz": 0.15}, "H13": {"Vzz_1e21_V_per_m2": 2.85, "asymmetry": 0.07, "isotope": "2H", "quadrupole_coupling_size_MHz": 0.197, "highest_NQR_line_MHz": 0.151}, "H14": {"Vzz_1e21_V_per_m2": 2.79, "asymmetry": 0.03, "isotope": "2H", "quadrupole_coupling_size_MHz": 0.193, "highest_NQR_line_MHz": 0.146}, "H15": {"Vzz_1e21_V_per_m2": 2.78, "asymmetry": 0.01, "isotope": "2H", "quadrupole_coupling_size_MHz": 0.192, "highest_NQR_line_MHz": 0.145}, "O": {"Vzz_1e21_V_per_m2": -16.8, "asymmetry": 0.13, "isotope": "17O", "quadrupole_coupling_size_MHz": 10.4, "highest_NQR_line_MHz": 3.1}, "N": {"Vzz_1e21_V_per_m2": -7.06, "asymmetry": 0.15, "Vzz_axis": "at 89° to its shortest bond (to C)", "isotope": "14N", "quadrupole_coupling_size_MHz": 3.49, "highest_NQR_line_MHz": 2.75}, "S1": {"Vzz_1e21_V_per_m2": -20.8, "asymmetry": 0.84, "isotope": "33S", "quadrupole_coupling_size_MHz": 34.8, "highest_NQR_line_MHz": 19.3}, "S2": {"Vzz_1e21_V_per_m2": 20.0, "asymmetry": 0.99, "isotope": "33S", "quadrupole_coupling_size_MHz": 33.5, "highest_NQR_line_MHz": 19.3}}}, "structure": {"cell": {"a": 8.83, "b": 6.921, "c": 10.094, "beta": 96.42}, "sites": [["C", "2a", 0.0322, 0, 0.3357], ["C", "2a", 0.0746, 0.347, 0.7242], ["C", "2a", 0.1634, 0.0316, 0.2526], ["C", "2a", 0.1839, 0.7739, 0.905], ["C", "2a", 0.2181, 0.6383, 1.0053], ["C", "2a", 0.2377, 0.9469, 0.6975], ["C", "2a", 0.2665, 0.3766, 0.5571], ["C", "2a", 0.2793, 0.799, 0.8046], ["C", "2a", 0.3043, 0.1466, 0.7381], ["C", "2a", 0.3512, 0.5301, 1.009], ["C", "2a", 0.4125, 0.6893, 0.8094], ["C", "2a", 0.4499, 0.5584, 0.9127], ["C", "2a", 0.4663, 0.1711, 0.703], ["H", "2a", 0.0313, 0.633, 0.6519], ["H", "2a", 0.0731, 0.9554, 0.4374], ["H", "2a", 0.0811, 0.8604, 0.9032], ["H", "2a", 0.1138, 0.9596, 0.6803], ["H", "2a", 0.1219, 0.0732, 0.1506], ["H", "2a", 0.1411, 0.6192, 0.0804], ["H", "2a", 0.2374, 0.1458, 0.2974], ["H", "2a", 0.23, 0.8995, 0.2475], ["H", "2a", 0.2784, 0.9031, 0.6035], ["H", "2a", 0.3005, 0.1685, 0.8446], ["H", "2a", 0.378, 0.4233, 0.0865], ["H", "2a", 0.4439, -0.022, 0.0814], ["H", "2a", 0.4869, 0.7047, 0.7313], ["H", "2a", 0.4644, 0.7629, 0.2269], ["H", "2a", 0.4759, 0.5333, 0.3039], ["O", "2a", 0.0493, 0.2547, 0.8216], ["N", "2a", 0.2111, 0.3028, 0.6683], ["S", "2a", 0.1884, 0.527, 0.4412], ["S", "2a", 0.4467, 0.285, 0.5412]], "relaxed_in": "r²SCAN+rVV10", "starting_structure": "a measured one from the Crystallography Open Database"}, "ground_state": {"method": "r²SCAN+rVV10", "program": "dft", "energy_above_hull_meV_per_atom": 151, "magnetic_order": "none"}, "notes_on_the_results": {"notes": ["By Löwdin's projections, N's p orbital along the axis of Vzz holds 1.52 electrons, and the two across it 1.18 each on average. These counts move charge from anions to cations, so they compare only between sites with like neighbours, and to about 0.03 electron. In our tests such counts followed large changes of a gradient, but not always those of about 10%.", "Where the asymmetry is near 1, Vzz's sign and axis say little.", "The remaining notes are on the crystal's structure and ground state.", "Its volume ends 9% smaller than in the measured structure from which it began. The calculation leaves out thermal and zero-point expansion."]}, "run_times": {"this_property": ["r²SCAN+rVV10 single point with electric field gradients (64 atoms, 72 k-points): 32 s on 16 vCPUs (AMD EPYC).", "r²SCAN+rVV10 single point (64 atoms, 72 k-points): 43 s on 16 vCPUs (AMD EPYC).", "Together these used 20 vCPU-minutes."]}}